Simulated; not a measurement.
{"formula": "GdRu2Si2", "space_group": "I4/mmm", "property": "Mössbauer parameters", "of": {"nucleus": "155Gd"}, "method": {"name": "r²SCAN", "program": "dft", "known_error": "In our tests its isomer shifts missed 17 measured ones by 0.02 mm/s on average, of a range of 0.7."}, "notes": ["The parameters are for atoms at rest. Velocities are for the γ ray of 86.5 keV. The coupling is eQVzz, for the ground level's tabulated quadrupole moment Q of +1270 mb (Stone, IAEA, INDC(NDS)-0833, 2021).", "The isomer shift is against a source in SmPd₃, from the density at the nucleus by a straight line that is fitted to the measured shifts of 17 sites. Thirteen of those sites are in closely related silicides, and none is in an oxide. In our tests on three metals, Vzz was 0.4 to 1.6 times the measured one.", "Spin–orbit coupling is left out, which can move the gradients at and beside Gd. In our tests it moved some heavy elements' by next to nothing, and Bi's in Bi₂Se₃ by over half.", "The gradients are those of the magnetic state, whose order, uneven filling of the orbitals or slight distortion can give a site a gradient or an asymmetry that the structure's symmetry forbids.", "The remaining notes are on the crystal's structure and ground state.", "r²SCAN can choose the wrong magnetic order in a metal."], "caution": "The crystal's structure or ground state is in some doubt; see the notes after the results.", "values": {"sites": {"Gd": {"isomer_shift_mm_per_s": 0.46, "quadrupole_coupling_mm_per_s": -8.51, "Vzz_1e21_V_per_m2": -19.3, "asymmetry": 0, "Vzz_axis": "along c (towards a neighbouring Si)"}}}, "structure": {"cell": {"a": 4.173, "c": 9.607}, "sites": [["Gd", "2a", 0, 0, 0], ["Ru", "4d", 0, 0.5, 0.25], ["Si", "4e", 0, 0, 0.3663]], "relaxed_in": "r²SCAN", "starting_structure": "a calculated one from the Materials Project"}, "ground_state": {"method": "r²SCAN", "program": "dft", "energy_above_hull_meV_per_atom": 0, "magnetic_order": "ferromagnetic", "kind_of_order_is_decided_in_this_method": false}, "notes_on_the_results": {"notes": ["No hyperfine field is given, since in our tests at Eu and Gd its contact part was 3 to 8 times the whole measured field.", "The remaining notes are on the crystal's structure and ground state.", "The magnetic order is undecided, since the lowest states are too close to rank with confidence."]}, "run_times": {"this_property": ["r²SCAN single point with electric field gradients (5 atoms, 4,800 k-points, spin-polarised): 31 s on 16 vCPUs (Intel Xeon).", "r²SCAN single point with electric field gradients (5 atoms, 2,304 k-points, spin-polarised): 2.1 min on 4 vCPUs (Intel Xeon).", "Together these used 17 vCPU-minutes."]}}